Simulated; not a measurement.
{"formula": "TaNbMo2B4", "space_group": "Amm2", "property": "electric field gradients and quadrupole couplings", "method": {"name": "r²SCAN", "program": "dft", "known_error": "In our tests on 74 crystals, 83 quadrupole couplings of various elements lay typically 10% from the measured ones, and within 25% four times in five, though small ones can be far off."}, "notes": ["The gradients are for atoms at rest. Vzz is the tensor's principal value of largest size. A coupling is the size of eQVzz/h, for the isotope's tabulated quadrupole moment Q (Stone, IAEA, INDC(NDS)-0833, 2021). A site's number counts its element's sites in the structure's order.", "Spin–orbit coupling is left out, which can move the gradients at and beside Ta. In our tests it moved some heavy elements' by next to nothing, and Bi's in Bi₂Se₃ by over half."], "caution": "Some of these results are doubtful; see the notes after them.", "values": {"sites": {"Ta": {"Vzz_1e21_V_per_m2": 2.81, "asymmetry": 0.93, "isotope": "181Ta", "quadrupole_coupling_size_MHz": 215, "highest_NQR_line_MHz": 41.8}, "Nb": {"Vzz_1e21_V_per_m2": 0.81, "asymmetry": 0.04, "isotope": "93Nb", "quadrupole_coupling_size_MHz": 6.3, "highest_NQR_line_MHz": 1.05}, "Mo": {"Vzz_1e21_V_per_m2": -2.78, "asymmetry": 0.99, "isotope": "95Mo", "quadrupole_coupling_size_MHz": 1.48, "highest_NQR_line_MHz": 0.393}, "B1": {"Vzz_1e21_V_per_m2": 0.27, "asymmetry": 0.13, "Vzz_axis": "along a", "isotope": "11B", "quadrupole_coupling_size_MHz": 0.261, "highest_NQR_line_MHz": 0.131}, "B2": {"Vzz_1e21_V_per_m2": 0.3, "asymmetry": 0.07, "Vzz_axis": "along a", "isotope": "11B", "quadrupole_coupling_size_MHz": 0.291, "highest_NQR_line_MHz": 0.146}, "B3": {"Vzz_1e21_V_per_m2": -0.27, "asymmetry": 0.8, "Vzz_axis": "along b", "isotope": "11B", "quadrupole_coupling_size_MHz": 0.27, "highest_NQR_line_MHz": 0.148}}}, "structure": {"cell": {"a": 6.237, "b": 3.226, "c": 8.579}, "sites": [["Ta", "2a", 0, 0, 0], ["Nb", "2b", 0.5, 0, 0], ["Mo", "4c", 0.2497, 0, 0.2905], ["B", "2a", 0, 0, 0.7068], ["B", "2b", 0.5, 0, 0.7059], ["B", "4c", 0.2492, 0, 0.5883]], "relaxed_in": "r²SCAN", "starting_structure": "a calculated one, made by putting other elements into a structure from the Materials Project or the Crystallography Open Database and relaxing it with the learned potential PET-OMat"}, "ground_state": {"method": "r²SCAN", "program": "dft", "energy_above_hull_meV_per_atom": 0, "magnetic_order": "none"}, "notes_on_the_results": {"notes": ["By Löwdin's projections, B1's p orbital along the axis of Vzz holds 0.81 electrons, and the two across it 0.91 each on average; B2's p orbital along the axis of Vzz holds 0.80 electrons, and the two across it 0.90 each on average; B3's p orbital along the axis of Vzz holds 0.92 electrons, and the two across it 0.86 each on average. These counts move charge from anions to cations, so they compare only between sites with like neighbours, and to about 0.03 electron. In our tests an imbalance of under 0.2 electron followed the gradient poorly.", "At Ta, Nb and Mo, a coarser mesh of k-points may change the gradient by up to a quarter, or by 0.04 × 10²¹ V/m² where it is small.", "Where the asymmetry is near 1, Vzz's sign and axis say little."]}, "run_times": {"this_property": ["r²SCAN single point with electric field gradients, 2 runs (8 atoms): 7 s (2,000 k-points) and 19 s (4,800 k-points) on 16 vCPUs (AMD EPYC).", "r²SCAN single point (8 atoms, 1,024 k-points): 29 s on 4 vCPUs (AMD EPYC).", "Together these used 8.9 vCPU-minutes."]}}